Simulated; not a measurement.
{"formula": "Ga2Al2GeO8", "space_group": "C2/m", "property": "electronic permittivity and Born charges", "method": {"name": "HSE06 perturbation theory, with the ions held, on the structure from r²SCAN", "program": "dft", "known_error": "In our tests of HSE06 on 19 crystals without moments, the electronic permittivity was typically 2% from the measured one, and at worst 35% too low."}, "notes": ["The indices and the reflectance, at normal incidence, hold well below the gap and above the vibrations, and the polarisability is by Clausius and Mossotti's relation. A single permittivity is a mean over directions, and the single index and the reflectance follow from the mean electronic permittivity. The principal indices are listed lowest first, and the birefringence is their spread.", "Tensors have x along a and y in the plane of a and b, and a Born tensor is that of the atom at its site's listed position, with a row for each direction of the field. An element's sites are numbered in the structure's order.", "The structure's stability wasn't tested in HSE06.", "The remaining notes are on the crystal's structure and ground state.", "The gap in r²SCAN is typically 20 to 30% too narrow, by our tests."], "caution": "Some of these results are doubtful; see the notes after them.", "structure": {"cell": {"a": 11.919, "b": 2.943, "c": 9.282, "beta": 125.06}, "sites": [["Ga", "4i", 0.4603, 0, 0.2836], ["Al", "4i", 0.2438, 0, 0.6362], ["Ge", "2a", 0, 0, 0], ["O", "4i", 0.1155, 0, 0.6905], ["O", "4i", 0.1596, 0, 0.2228], ["O", "4i", 0.3517, 0, 0.5364], ["O", "4i", 0.4339, 0, 0.0677]], "relaxed_in": "r²SCAN", "starting_structure": "a calculated one from the Open Quantum Materials Database"}, "values": {"electronic_permittivity": 3.22, "refractive_index": 1.79, "principal_refractive_indices": [1.756, 1.806, 1.818], "birefringence": 0.062, "reflectance_below_the_gap": 0.081, "electronic_polarisability_Å3_per_formula_unit": 13.5, "electronic_permittivity_tensor": [[3.1, 0, -0.06], [0, 3.31, 0], [-0.06, 0, 3.24]], "born_charges_e": [{"site": "Ga", "mean": 2.82, "tensor": [[2.84, 0, -0.31], [0, 2.86, 0], [-0.1, 0, 2.76]]}, {"site": "Al", "mean": 3.14, "tensor": [[3.24, 0, -0.05], [0, 3.13, 0], [0.03, 0, 3.04]]}, {"site": "Ge", "mean": 3.89, "tensor": [[2.96, 0, 0.32], [0, 4.63, 0], [-0.41, 0, 4.09]]}, {"site": "O1", "mean": -1.92, "tensor": [[-2.34, 0, 0.32], [0, -2.17, 0], [0.2, 0, -1.27]]}, {"site": "O2", "mean": -1.98, "tensor": [[-1.55, 0, -0.44], [0, -2.04, 0], [-0.37, 0, -2.34]]}, {"site": "O3", "mean": -2.04, "tensor": [[-2.01, 0, -0.12], [0, -1.88, 0], [-0.24, 0, -2.24]]}, {"site": "O4", "mean": -1.96, "tensor": [[-1.67, 0, 0.44], [0, -2.22, 0], [0.69, 0, -1.99]]}]}, "ground_state": {"method": "r²SCAN", "program": "dft", "energy_above_hull_meV_per_atom": 5, "magnetic_order": "none"}, "notes_on_the_results": {"notes": ["Those differ slightly, which adds to the error of any difference between the runs, and can by itself fail a check.", "The field's k-mesh was a little too coarse. So HSE06's response is corrected by two thirds of the change that r²SCAN shows from that mesh to a converged one, since HSE06's electronic permittivity changed by about that share in our tests. Uncorrected, the mean electronic permittivity is 3.20."]}, "run_times": {"this_property": ["HSE06 single point (13 atoms, 20 k-points): 6 s on 16 vCPUs (AMD EPYC).", "HSE06 DFPT permittivity and Born charges with their ground state (13 atoms, 20 k-points): 3.6 min on 16 vCPUs (AMD EPYC).", "r²SCAN DFPT permittivity and Born charges with their ground state (13 atoms, 20 k-points): 55 s on 4 vCPUs (AMD EPYC).", "r²SCAN DFPT permittivity and Born charges with their ground state (13 atoms, 81 k-points, further k-points of its own for the field's response): 11 s on 16 vCPUs (AMD EPYC).", "Together these used 66 vCPU-minutes."]}}